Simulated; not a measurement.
{"series": "The ions of M(iPr-fmd)3, in the gas", "what_changes": "the central atom, M", "about": "These values are gathered from the members' own records, and the series may have further members that aren't given here. A pair of members is compared in the methods that have both. The methods disagree on it if two put it in opposite orders, each by more than any stated margin, and it's otherwise too close to tell if one is within that margin. Signs are counted likewise. A percentage is null where the mean size is within the margin. Agreement between methods doesn't show that they're right.", "quantities": [{"quantity": "the vertical ionisation energy, in eV", "methods_and_checks": ["Single points in PySCF, in a triple-zeta basis with diffuse functions (quadruple zeta for CCSD(T)), on ωB97X-D3(BJ) structures, with a shared spin–orbit shift and, unless the value is vertical, zero-point energy. A member may never have been made. The check that follows covers only the members that are marked as within it. On 24 measured vertical ionisation energies of transition metals' compounds (d⁰ and d¹⁰ halides and oxides, metallocenes and two carbonyls), ωB97M-V is off by a mean of 0.22 eV (2.3%), which passes the limit of 5% that was set beforehand, as do its trends."], "members": [{"member": "Y(iPr-fmd)3", "ωB97M-V": 7.21, "PBE0-D3(BJ)": 6.84, "r²SCAN-D4": 6.54, "B2GP-PLYP-D3(BJ)": 7.28}, {"member": "La(iPr-fmd)3", "ωB97M-V": 7.17, "PBE0-D3(BJ)": 6.79, "r²SCAN-D4": 6.48, "B2GP-PLYP-D3(BJ)": 7.25}], "agreement": {"margin": 0.05, "all methods": {"on_each_member's_sign": {"agree": 2, "disagree": 0}, "on_each_pair's_order": {"agree": 0, "disagree": 0, "too_close_to_tell": 1}}, "PBE0-D3(BJ) against ωB97M-V": {"on_each_member's_sign": {"agree": 2, "disagree": 0}, "on_each_pair's_order": {"agree": 0, "disagree": 0, "too_close_to_tell": 1}, "mean_difference": -0.375, "mean_absolute_difference_as_percent_of_the_mean_size": 5.2, "mean_absolute_difference_in_changes_between_members_as_percent_of_their_mean_size": null}, "r²SCAN-D4 against ωB97M-V": {"on_each_member's_sign": {"agree": 2, "disagree": 0}, "on_each_pair's_order": {"agree": 0, "disagree": 0, "too_close_to_tell": 1}, "mean_difference": -0.68, "mean_absolute_difference_as_percent_of_the_mean_size": 9.5, "mean_absolute_difference_in_changes_between_members_as_percent_of_their_mean_size": null}, "B2GP-PLYP-D3(BJ) against ωB97M-V": {"on_each_member's_sign": {"agree": 2, "disagree": 0}, "on_each_pair's_order": {"agree": 0, "disagree": 0, "too_close_to_tell": 1}, "mean_difference": 0.075, "mean_absolute_difference_as_percent_of_the_mean_size": 1.0, "mean_absolute_difference_in_changes_between_members_as_percent_of_their_mean_size": null}}}, {"quantity": "the adiabatic ionisation energy, in eV", "methods_and_checks": ["Single points in PySCF, in a triple-zeta basis with diffuse functions (quadruple zeta for CCSD(T)), on ωB97X-D3(BJ) structures, with a shared spin–orbit shift and, unless the value is vertical, zero-point energy. A member may never have been made. Each ion has the lowest form that any start reached. Other isomers weren't searched for, and may lie lower. The check that follows covers only the members that are marked as within it. On 23 measured adiabatic ionisation energies of transition metals' compounds (small oxides, carbonyls, Cp compounds and three monofluorides), ωB97M-V is off by a mean of 0.22 eV (2.9%), which passes the limit of 5% that was set beforehand, as do its trends."], "members": [{"member": "Y(iPr-fmd)3", "ωB97M-V": 6.81, "PBE0-D3(BJ)": 6.66, "r²SCAN-D4": 6.57, "B2GP-PLYP-D3(BJ)": 6.89}, {"member": "La(iPr-fmd)3", "ωB97M-V": 6.76, "PBE0-D3(BJ)": 6.61, "r²SCAN-D4": 6.53, "B2GP-PLYP-D3(BJ)": 6.84}], "agreement": {"margin": 0.05, "all methods": {"on_each_member's_sign": {"agree": 2, "disagree": 0}, "on_each_pair's_order": {"agree": 0, "disagree": 0, "too_close_to_tell": 1}}, "PBE0-D3(BJ) against ωB97M-V": {"on_each_member's_sign": {"agree": 2, "disagree": 0}, "on_each_pair's_order": {"agree": 0, "disagree": 0, "too_close_to_tell": 1}, "mean_difference": -0.15, "mean_absolute_difference_as_percent_of_the_mean_size": 2.2, "mean_absolute_difference_in_changes_between_members_as_percent_of_their_mean_size": null}, "r²SCAN-D4 against ωB97M-V": {"on_each_member's_sign": {"agree": 2, "disagree": 0}, "on_each_pair's_order": {"agree": 0, "disagree": 0, "too_close_to_tell": 1}, "mean_difference": -0.235, "mean_absolute_difference_as_percent_of_the_mean_size": 3.5, "mean_absolute_difference_in_changes_between_members_as_percent_of_their_mean_size": null}, "B2GP-PLYP-D3(BJ) against ωB97M-V": {"on_each_member's_sign": {"agree": 2, "disagree": 0}, "on_each_pair's_order": {"agree": 0, "disagree": 0, "too_close_to_tell": 1}, "mean_difference": 0.08, "mean_absolute_difference_as_percent_of_the_mean_size": 1.2, "mean_absolute_difference_in_changes_between_members_as_percent_of_their_mean_size": null}}}, {"quantity": "the peak of the total cross section for ionisation by electrons, in Å²", "methods_and_checks": ["The binary-encounter-Bethe (BEB) model, on PySCF's Hartree–Fock orbitals with its threshold moved to DFT's ionisation energy, or on G₀W₀'s levels from ωB97X-D3(BJ). Both have core potentials beyond Ne. On 1 measured peak cross section of a transition metal's compound, BEB on Hartree–Fock's levels is off by 0.30 Å² (2.0%), but that is too few to judge."], "members": [{"member": "Y(iPr-fmd)3", "BEB on Hartree–Fock's levels": 69.4}, {"member": "La(iPr-fmd)3", "BEB on Hartree–Fock's levels": 70.9}]}, {"quantity": "the mean static electronic polarisability, in Å³", "methods_and_checks": ["ωB97M-V without its VV10 term, in PySCF, with all electrons in x2c-TZVPPall and diffuse functions. The polarisability is the electronic part alone, from the dipole in small static fields. The check that follows covers only the members that are marked as within it. On 16 measured polarisabilities (of hydrides, halides, three metallocenes and OsO4), ωB97M-V is off by a mean of 0.31 Å³ (3.6%), which passes the limit of 6% that was set beforehand, as do its trends."], "members": [{"member": "Y(iPr-fmd)3", "ωB97M-V": 50.8}, {"member": "La(iPr-fmd)3", "ωB97M-V": 52.4}]}]}